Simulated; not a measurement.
{"material": "amorphous Hf₆₅Al₂₀Si₁₅ oxynitride with 50% N", "nominal_atomic_percent": {"Al": 7.94, "Hf": 25.79, "N": 30.16, "O": 30.16, "Si": 5.95}, "how_its_cells_were_made": "The learned potential PET-MAD-S 1.6 cooled 6 melts of about 99 atoms (starting temperature 4400 to 4500 K) at 96 to 98 K/ps, with its pressure corrected to DFT's, to 45% of their starting temperature, and then to 300 K in a few ps. VASP, in r²SCAN+rVV10 without spin, then relaxed each glass's atoms and volume at 0 K. Springs kept the hot anions from pairing. So fast a quench leaves more disorder than a real glass has, and the composition may really crystallise or unmix.", "cell": "Number 4 of 6. One cell's values scatter about the glass's.", "atoms_in_the_cell": {"Al": 8, "Hf": 25, "N": 30, "O": 29, "Si": 6}, "structure": {"method": "A learned potential's quench, last relaxed in r²SCAN+rVV10 by our DFT code.", "cubic_cell_side_angstrom": 10.528, "positions_angstrom": {"Al": [[9.16, 0.9, 2.89], [7.55, 6.19, 3.92], [5.79, 9.57, 9.79], [9.02, 8.02, 1.48], [5.19, 3.94, 5.04], [8.39, 0.63, 0.09], [3.99, 6.45, 7.36], [1.6, 7.51, 5.43]], "Hf": [[6.72, 8.81, 3.92], [9.52, 3.74, 4.89], [10.05, 0.2, 7.28], [3.79, 9.77, 6.2], [8.89, 5.16, 10.24], [7.29, 3.42, 2.28], [1.35, 7.4, 8.56], [5.33, 1.94, 7.5], [7.41, 1.04, 5.38], [2.33, 7.06, 1.21], [4.36, 1.2, 3.59], [1.89, 2.37, 6.61], [4.12, 4.14, 1.64], [0.5, 9.82, 10.43], [3.14, 0.12, 9.22], [6.76, 5.73, 7.2], [0.21, 4.89, 7.52], [6.63, 8.82, 7.14], [2.04, 4.55, 9.99], [4.25, 6.62, 4.4], [1.37, 2.19, 1.78], [9.43, 7.67, 5.6], [10.42, 5.52, 2.52], [2.26, 4.17, 4.14], [5.78, 6.32, 10.33]], "N": [[6.53, 3.53, 7.33], [0.48, 8.87, 4.84], [2.91, 10.5, 4.46], [3.25, 7.8, 6.21], [0.73, 0.9, 5.82], [3.79, 5.81, 0.24], [5.47, 2.28, 1.81], [5.68, 9.68, 5.47], [7.25, 7.35, 5.51], [8.77, 4.72, 1.67], [8.9, 2.05, 6.51], [9.13, 3.55, 8.86], [5.01, 5.56, 6.02], [4.28, 10.45, 0.51], [0.45, 0.64, 2.94], [4.24, 4.78, 3.61], [1.82, 5.08, 1.76], [0.26, 5.85, 9.54], [5.61, 2.04, 5.03], [4.73, 9.67, 8.28], [9.43, 5.81, 4.34], [8.2, 7.16, 0.07], [5.54, 7.04, 8.27], [2.09, 8.5, 10.23], [0.38, 6.87, 6.74], [9.75, 0.91, 9.38], [2.52, 5.72, 8.24], [0.85, 3.98, 5.79], [1.21, 3.02, 8.44], [2.93, 2.52, 3.0]], "O": [[8.75, 4.69, 6.68], [6.97, 4.47, 4.09], [6.75, 0.67, 7.34], [3.38, 1.1, 7.3], [9.16, 9.74, 0.95], [3.43, 3.34, 5.71], [9.99, 8.64, 9.0], [8.28, 7.23, 7.76], [3.55, 8.17, 2.34], [2.96, 3.03, 0.39], [1.7, 0.8, 0.23], [0.25, 3.21, 0.31], [8.6, 9.6, 6.43], [2.12, 6.32, 4.22], [8.05, 10.36, 3.8], [6.64, 0.56, 10.45], [5.41, 9.92, 2.76], [8.47, 1.75, 1.45], [5.87, 7.05, 3.29], [8.42, 2.29, 3.86], [8.26, 7.73, 3.0], [7.09, 5.18, 9.27], [1.36, 10.09, 8.31], [7.43, 9.22, 9.08], [5.6, 8.31, 0.57], [0.33, 3.57, 3.29], [4.72, 1.87, 9.47], [0.18, 7.43, 1.66], [6.08, 4.78, 1.22]], "Si": [[10.38, 2.52, 9.4], [4.59, 9.17, 1.58], [5.25, 1.36, 0.43], [8.52, 7.98, 9.19], [8.2, 3.25, 7.48], [1.13, 10.45, 4.41]]}}, "density": {"method": "The volume that VASP's r²SCAN+rVV10 gave after the learned potential's quench.", "known_error": "It was 4% from the measured density (root mean square) in 45 oxide glasses and dense films.", "g_per_cm3": 8.15}, "thermal_conductivity": {"method": "Calculated by the harmonic theory of Allen and Feldman, in r²SCAN+rVV10 without spin, by our plane-wave PAW DFT code. That relaxed the cell's atoms again at its volume, to 0.003 eV/Å, and found its force constants by perturbation theory, at 500 eV and Γ. They were interpolated to 4×4×4 wavevectors, with the long-ranged forces of the Born charges. A mode's diffusivity sums its couplings to the others by the heat flux, and we gave that sum's delta function a Gaussian's standard deviation of 1.4 meV, which is four spacings of the lower half of the modes. The modes have Bose–Einstein statistics, and the structure is frozen at every temperature. Anharmonicity, the long free paths of sound waves, any electrons' heat and a film's interfaces are left out.", "known_error": "It usually reads low, and it failed its check on films. For about 55 bulk oxide glasses at room temperature, it gave a median 0.8 of the measured value, and 0.65 to 1.1 for eight in ten. About a quarter of those were measured as diffusivities, which we multiplied by our own heat capacities. For 19 oxide and nitride films the median was 0.8 too, but that range was 0.5 to 1.6, and it predicted the changes between one laboratory's films no better than assuming none. In–Zn and In–Ga–Zn oxides read 0.45 to 0.75, and no oxide of Hf or Zr could be checked. Other temperatures are nearly unchecked, and the cold values can be much lower still, as Si₃N₄'s was at 100 K.", "at_300_k_w_per_m_k": 0.777, "along_x_y_and_z_at_300_k_w_per_m_k": [0.795, 0.766, 0.769], "by_temperature_w_per_m_k": {"100 K": 0.345, "150 K": 0.492, "200 K": 0.614, "250 K": 0.707, "300 K": 0.777, "400 K": 0.867, "500 K": 0.919, "600 K": 0.951}}, "dielectric_response": {"method": "Perturbation theory in r²SCAN+rVV10 by our DFT code, on a shifted 2×2×2 mesh, with the ions' part from the harmonic modes at Γ. One soft mode can dominate that part in a cell.", "known_error": "These weren't themselves checked against measurements. In 356 oxide cells both constants were a median 2% above those of a method in VASP, whose static constant erred by about 25% against measured oxides. That one was 1.6 to 1.8 times too high for five of nine films with much La or Zr, and only 0.4 to 0.6 of the four highest measured constants, those of Nb₂O₅, SrTa₂O₆, LaLuO₃ and a bismuth borate.", "electronic_dielectric_constant": 5.37, "static_dielectric_constant": 19.6, "mean_born_charges_e": {"Al": 2.91, "Hf": 4.71, "N": -3.01, "O": -2.47, "Si": 3.46}}, "run_times": ["r²SCAN+rVV10 relaxation, perturbation theory with a field and Allen–Feldman sums in our DFT code (98 atoms): 674 s on 16 vCPUs (AMD EPYC)."]}